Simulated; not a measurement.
{"series": "Ions by the loss of Me from MMe3(OCH2CF3), in the gas", "what_changes": "the central atom, M", "about": "These values are gathered from the members' own records, and the series may have further members that aren't given here. A pair of members is compared in the methods that have both. The methods disagree on it if two put it in opposite orders, each by more than any stated margin, and it's otherwise too close to tell if one is within that margin. Signs are counted likewise. A percentage is null where the mean size is within the margin. Agreement between methods doesn't show that they're right.", "quantities": [{"quantity": "the threshold at 0 K of dissociative attachment, with the electron on what is lost, in eV", "methods_and_checks": ["A threshold is the least energy that an electron has to bring for the parts at rest, with no barrier or resonance calculated, and a negative one means that the step gives out energy. Single points in PySCF, in a triple-zeta basis with diffuse functions (quadruple zeta for CCSD(T)), on ωB97X-D3(BJ) structures, with a shared spin–orbit shift and, unless the value is vertical, zero-point energy. A member may never have been made. Each ion has the lowest form that any start reached. Other isomers weren't searched for, and may lie lower. Thresholds of attachment aren't checked against measurements."], "members": [{"member": "e⁻ + SiMe3(OCH2CF3) → SiMe2(OCH2CF3) + CH3⁻", "ωB97M-V": 4.03, "PBE0-D3(BJ)": 3.91, "r²SCAN-D4": 3.8, "B2GP-PLYP-D3(BJ)": 3.95}, {"member": "e⁻ + GeMe3(OCH2CF3) → GeMe2(OCH2CF3) + CH3⁻", "ωB97M-V": 3.38, "PBE0-D3(BJ)": 3.41, "r²SCAN-D4": 3.27, "B2GP-PLYP-D3(BJ)": 3.44}, {"member": "e⁻ + SnMe3(OCH2CF3) → SnMe2(OCH2CF3) + CH3⁻", "ωB97M-V": 2.92, "PBE0-D3(BJ)": 2.93, "r²SCAN-D4": 2.78, "B2GP-PLYP-D3(BJ)": 2.95}], "agreement": {"margin": 0.05, "all methods": {"on_each_member's_sign": {"agree": 3, "disagree": 0}, "on_each_pair's_order": {"agree": 3, "disagree": 0}}, "PBE0-D3(BJ) against ωB97M-V": {"on_each_member's_sign": {"agree": 3, "disagree": 0}, "on_each_pair's_order": {"agree": 3, "disagree": 0}, "mean_difference": -0.0267, "mean_absolute_difference_as_percent_of_the_mean_size": 1.5, "mean_absolute_difference_in_changes_between_members_as_percent_of_their_mean_size": 13.5}, "r²SCAN-D4 against ωB97M-V": {"on_each_member's_sign": {"agree": 3, "disagree": 0}, "on_each_pair's_order": {"agree": 3, "disagree": 0}, "mean_difference": -0.16, "mean_absolute_difference_as_percent_of_the_mean_size": 4.6, "mean_absolute_difference_in_changes_between_members_as_percent_of_their_mean_size": 10.8}, "B2GP-PLYP-D3(BJ) against ωB97M-V": {"on_each_member's_sign": {"agree": 3, "disagree": 0}, "on_each_pair's_order": {"agree": 3, "disagree": 0}, "mean_difference": 0.00333, "mean_absolute_difference_as_percent_of_the_mean_size": 1.6, "mean_absolute_difference_in_changes_between_members_as_percent_of_their_mean_size": 12.6}}}, {"quantity": "the threshold at 0 K of dissociative ionisation, in eV", "methods_and_checks": ["A threshold is the least energy that an electron has to bring for the parts at rest, with no barrier or resonance calculated, and a negative one means that the step gives out energy. Single points in PySCF, in a triple-zeta basis with diffuse functions (quadruple zeta for CCSD(T)), on ωB97X-D3(BJ) structures, with a shared spin–orbit shift and, unless the value is vertical, zero-point energy. A member may never have been made. Each ion has the lowest form that any start reached. Other isomers weren't searched for, and may lie lower. The check that follows covers only the members that are marked as within it. On 16 measured thresholds of dissociative ionisation (of halomethanes, three hydrides and three carbonyls), ωB97M-V is off by a mean of 0.25 eV (2.1%), which passes the limit of 3% that was set beforehand, as do its trends."], "members": [{"member": "e⁻ + SiMe3(OCH2CF3) → SiMe2(OCH2CF3)⁺ (rearranged) + CH3 + 2 e⁻", "note": "SiMe2(OCH2CF3)⁺ has 1 new Si–F contact at a bonding distance (1.86 Å). So this value isn't comparable with an intact ion's.", "ωB97M-V": 9.87, "PBE0-D3(BJ)": 9.87, "r²SCAN-D4": 9.67, "B2GP-PLYP-D3(BJ)": 9.87}, {"member": "e⁻ + GeMe3(OCH2CF3) → GeMe2(OCH2CF3)⁺ + CH3 + 2 e⁻", "ωB97M-V": 9.82, "PBE0-D3(BJ)": 9.79, "r²SCAN-D4": 9.62, "B2GP-PLYP-D3(BJ)": 9.81}, {"member": "e⁻ + SnMe3(OCH2CF3) → SnMe2(OCH2CF3)⁺ + CH3 + 2 e⁻", "ωB97M-V": 9.49, "PBE0-D3(BJ)": 9.42, "r²SCAN-D4": 9.24, "B2GP-PLYP-D3(BJ)": 9.43}], "agreement": {"margin": 0.05, "all methods": {"on_each_member's_sign": {"agree": 3, "disagree": 0}, "on_each_pair's_order": {"agree": 2, "disagree": 0, "too_close_to_tell": 1}}, "PBE0-D3(BJ) against ωB97M-V": {"on_each_member's_sign": {"agree": 3, "disagree": 0}, "on_each_pair's_order": {"agree": 2, "disagree": 0, "too_close_to_tell": 1}, "mean_difference": -0.0333, "mean_absolute_difference_as_percent_of_the_mean_size": 0.3, "mean_absolute_difference_in_changes_between_members_as_percent_of_their_mean_size": 18.4}, "r²SCAN-D4 against ωB97M-V": {"on_each_member's_sign": {"agree": 3, "disagree": 0}, "on_each_pair's_order": {"agree": 2, "disagree": 0, "too_close_to_tell": 1}, "mean_difference": -0.217, "mean_absolute_difference_as_percent_of_the_mean_size": 2.2, "mean_absolute_difference_in_changes_between_members_as_percent_of_their_mean_size": 13.2}, "B2GP-PLYP-D3(BJ) against ωB97M-V": {"on_each_member's_sign": {"agree": 3, "disagree": 0}, "on_each_pair's_order": {"agree": 2, "disagree": 0, "too_close_to_tell": 1}, "mean_difference": -0.0233, "mean_absolute_difference_as_percent_of_the_mean_size": 0.2, "mean_absolute_difference_in_changes_between_members_as_percent_of_their_mean_size": 15.8}}}, {"quantity": "the threshold at 0 K of dissociative attachment, with the electron on what remains, in eV", "methods_and_checks": ["A threshold is the least energy that an electron has to bring for the parts at rest, with no barrier or resonance calculated, and a negative one means that the step gives out energy. Single points in PySCF, in a triple-zeta basis with diffuse functions (quadruple zeta for CCSD(T)), on ωB97X-D3(BJ) structures, with a shared spin–orbit shift and, unless the value is vertical, zero-point energy. A member may never have been made. Each ion has the lowest form that any start reached. Other isomers weren't searched for, and may lie lower. Thresholds of attachment aren't checked against measurements."], "members": [{"member": "e⁻ + SiMe3(OCH2CF3) → SiMe2(OCH2CF3)⁻ + CH3", "ωB97M-V": 2.63, "PBE0-D3(BJ)": 2.6, "r²SCAN-D4": 2.49, "B2GP-PLYP-D3(BJ)": 2.62}, {"member": "e⁻ + GeMe3(OCH2CF3) → GeMe2(OCH2CF3)⁻ + CH3", "ωB97M-V": 1.47, "PBE0-D3(BJ)": 1.49, "r²SCAN-D4": 1.29, "B2GP-PLYP-D3(BJ)": 1.49}, {"member": "e⁻ + SnMe3(OCH2CF3) → SnMe2(OCH2CF3)⁻ + CH3", "ωB97M-V": 0.67, "PBE0-D3(BJ)": 0.66, "r²SCAN-D4": 0.45, "B2GP-PLYP-D3(BJ)": 0.6}], "agreement": {"margin": 0.05, "all methods": {"on_each_member's_sign": {"agree": 3, "disagree": 0}, "on_each_pair's_order": {"agree": 3, "disagree": 0}}, "PBE0-D3(BJ) against ωB97M-V": {"on_each_member's_sign": {"agree": 3, "disagree": 0}, "on_each_pair's_order": {"agree": 3, "disagree": 0}, "mean_difference": -0.00667, "mean_absolute_difference_as_percent_of_the_mean_size": 1.3, "mean_absolute_difference_in_changes_between_members_as_percent_of_their_mean_size": 2.6}, "r²SCAN-D4 against ωB97M-V": {"on_each_member's_sign": {"agree": 3, "disagree": 0}, "on_each_pair's_order": {"agree": 3, "disagree": 0}, "mean_difference": -0.18, "mean_absolute_difference_as_percent_of_the_mean_size": 11.3, "mean_absolute_difference_in_changes_between_members_as_percent_of_their_mean_size": 4.1}, "B2GP-PLYP-D3(BJ) against ωB97M-V": {"on_each_member's_sign": {"agree": 3, "disagree": 0}, "on_each_pair's_order": {"agree": 3, "disagree": 0}, "mean_difference": -0.02, "mean_absolute_difference_as_percent_of_the_mean_size": 2.1, "mean_absolute_difference_in_changes_between_members_as_percent_of_their_mean_size": 4.6}}}]}